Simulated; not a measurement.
{"formula": "KAsH", "space_group": "C2/m", "property": "Bader charges", "method": {"name": "r²SCAN, with Bader's analysis of the density", "program": "our DFT code", "known_error": "In our tests on over 100 crystals, our DFT code's and VASP's mean charges of an element differed by 0.01 e in the median, and by about 0.3 e at most, in perchlorates, where our DFT code's match a calculation with all the electrons."}, "notes": ["A Bader charge is not an oxidation state: in a salt it's usually smaller, and in an alloy it also counts how the atoms share the space.", "Our own script averages the atoms' charges, and gives any maximum of the density on a bond between two like atoms of a non-metal or metalloid to those atoms."], "caution": "The crystal's structure or ground state is in some doubt; see the notes after the results.", "structure": {"cell": {"a": 11.686, "b": 5.191, "c": 4.627, "beta": 93.26}, "sites": [["K", "4i", 0.1259, 0, 0.2241], ["As", "4i", 0.4183, 0, 0.3141], ["H", "4i", 0.3318, 0, 0.5537]], "relaxed_in": "r²SCAN", "starting_structure": "a calculated one from the Alexandria database"}, "values": {"mean_charges_e": {"K": 0.79, "As": -0.43, "H": -0.36}, "mean_basin_volumes_Å3": {"K": 22.4, "As": 37.3, "H": 10.3}}, "ground_state": {"method": "r²SCAN", "program": "our DFT code", "energy_above_hull_meV_per_atom": 21, "magnetic_order": "none"}, "notes_on_the_results": {"notes": ["The remaining notes are on the crystal's structure and ground state.", "The crystal's relaxation began in space group P-1 with 6 atoms in the primitive cell, and ended within 0.03 Å of the higher symmetry of space group C2/m.", "In r²SCAN, a gap as narrow as this crystal's is often half the real one, or less."]}, "run_times": {"this_property": ["Our DFT code, r²SCAN single point with Bader charges (6 atoms, 280 k-points): 20 s on 4 vCPUs (Intel Xeon)."]}}